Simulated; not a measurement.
{"material": "amorphous SiO₂/largely crystalline HfO₂ with an oxide layer of 75% Ga and 25% Nb", "family": "dipole layers between amorphous silica and largely crystalline hafnia", "design": {"dopant": "Nb", "codopant": "Ga", "share": 75}, "added_cations_1e14_per_cm2": {"Ga": 5.44, "Nb": 1.81}, "method": "Learned potentials made this structure. NEP89 quenched the two films, and PET-MAD relaxed them, and then, with every mass set to 25 u, melted the middle of the stack at 5000 K, held it at 3200 K for 4.5 ps, cooled it to 1400 K in 9 ps and then to 100 K, and relaxed it. r²SCAN at 500 eV (PAW, Γ point, dipole correction) then relaxed it for up to 12 steps, towards 0.12 eV/Å. Atoms tagged 0 stayed where the potentials put them, and those tagged 2 moved as one body. The undoped stacks' and crystalline oxides' values were calculated beforehand in the DFT code, with the same PAW files. A threshold shift is the vacuum step of a blank, which is the same stack with a layer of HfO₂, less this stack's.", "check_against_measurements": "This method missed its check: for six elements, differences between mean shifts were 0.32 V off, where 0.25 was allowed and predicting no change gives 0.44. That supports a large change's direction, and not its size. The other quantities are unchecked. No measured shift was compared for Ga. No measured shift was compared for Nb.", "limits": "There is no silicon channel, gate metal or fixed charge, and the layer was put at the interface by hand. The potentials have no explicit long-range electrostatics. PET-MAD's energies favour large dipoles more than r²SCAN's do, so it probably exaggerates differences between layers. The slab's free faces can set its gap. The melt's height is fixed by an assumed volume for each oxide, which the added thickness mostly repeats.", "note": "This is one small glass. Its step scatters from glass to glass by 0.6 to 1.2 V, depending on the layer, so only the mean of many is a prediction. A state's shares are as the DFT code divides it among the atoms, and another division would give other shares.", "zero_of_the_shifts": "The blank only adds HfO₂ to HfO₂, which should shift nothing, yet its vacuum step lies 0.26 ± 0.05 V from that of the stack with no layer, for an unknown cause. So the zero of these shifts is unsure by about that much, and those from the blank were mostly more negative than the measured ones.", "threshold_shift_of_all_cells_V": {"mean": 0.107, "standard_error": 0.062, "cells": 126, "mean_from_the_stack_with_no_layer": 0.369}, "r2SCAN": {"vacuum_step_hafnia_less_silica_eV": -2.086, "slab_gap_eV": 3.108, "highest_filled_state_shares": {"O": 0.95, "Si": 0.04, "Hf": 0.0, "Ga": 0.0, "Nb": 0.0}, "lowest_empty_state_shares": {"O": 0.33, "Si": 0.0, "Hf": 0.05, "Ga": 0.02, "Nb": 0.6}, "threshold_shift_V": 0.469, "largest_force_left_eV_per_angstrom": 0.084, "dopants": {"Ga": {"effective_coordination_number": 4.13, "oxygen_bond_angstrom": 1.874, "share_of_its_oxygens_on_Si": 0.25, "share_of_its_oxygens_on_Hf": 0.6}, "Nb": {"effective_coordination_number": 4.8, "oxygen_bond_angstrom": 1.938, "share_of_its_oxygens_on_Si": 0.11, "share_of_its_oxygens_on_Hf": 0.56}}, "Si_O_Si_bridges": 43, "oxygens_on_one_Si": 10, "O_O_bonds": 0}, "structure_from_the_learned_potentials": {"cell_angstrom": [10.5, 10.5, 29.0], "elements": "O O O O Si O Si O O O O O Si O O Si Si Si O Si Si O O O Si O Si O O Si O O O Si O O O O O Si Si O O Si O O O O O Si Si O O O O O O Si Si O Si O O O Si Si O O Si O O Si O O Hf Hf O O O O O O O O O Hf Hf O Hf O Hf Hf Hf Hf O O Hf O Hf O O O O O O O O Hf Hf O Hf Hf Hf O O O Hf O O O O O O Hf O Hf O O O O O O Hf Hf O O O Hf O O O O Hf Hf O O Ga O Ga O O O O O Ga Ga O Nb Ga Nb O Ga O O O O", "tags": "1011000011011110101110010000111011011111000100010111010000001110010100101121121211222112121112222122121112122222112222212112111112122121111222121111111111111111111111", "positions_angstrom": [[3.33, 10.171, 10.755], [8.443, 6.073, 7.901], [4.463, 6.585, 10.728], [4.087, 8.85, 15.905], [9.724, 2.888, 8.382], [2.887, 0.908, 8.087], [4.263, 3.494, 7.055], [10.034, 6.24, 5.891], [1.153, 9.751, 9.737], [0.779, 1.959, 14.552], [4.219, 4.968, 6.388], [10.064, 6.622, 10.154], [3.326, 3.184, 10.133], [7.099, 10.299, 9.867], [10.368, 8.636, 11.58], [7.697, 0.242, 5.912], [7.736, 5.479, 15.143], [8.454, 5.959, 6.268], [7.11, 2.123, 11.048], [0.559, 7.195, 11.289], [4.701, 7.046, 12.258], [3.634, 6.554, 8.25], [2.22, 6.694, 6.085], [6.858, 4.147, 15.389], [1.938, 1.7, 7.0], [7.77, 4.581, 5.678], [6.352, 8.117, 6.172], [4.83, 7.526, 6.027], [7.945, 5.448, 10.665], [5.91, 2.725, 11.932], [6.277, 6.77, 12.493], [3.028, 2.708, 6.299], [8.92, 8.751, 9.043], [9.044, 5.631, 9.414], [8.655, 2.882, 7.195], [9.118, 1.818, 9.461], [2.431, 5.139, 18.785], [4.571, 8.649, 12.432], [2.208, 1.987, 10.262], [8.082, 1.01, 10.44], [7.491, 9.409, 8.555], [9.236, 10.458, 5.469], [0.541, 7.594, 7.986], [2.336, 0.43, 9.665], [6.641, 9.567, 5.44], [3.904, 3.24, 8.647], [10.012, 4.357, 9.017], [4.582, 2.728, 11.034], [6.643, 8.289, 7.755], [3.161, 6.244, 9.827], [7.258, 5.503, 12.18], [1.382, 4.984, 14.814], [7.672, 0.173, 7.546], [1.091, 0.484, 12.129], [0.144, 10.117, 7.753], [0.609, 8.67, 5.585], [5.844, 3.1, 6.884], [0.024, 8.908, 8.834], [0.727, 7.261, 6.386], [7.322, 1.73, 5.36], [10.237, 10.105, 12.273], [0.633, 6.421, 12.692], [1.985, 7.192, 10.459], [1.306, 0.767, 5.828], [0.179, 10.134, 6.123], [3.247, 9.599, 12.297], [0.671, 2.4, 7.801], [8.194, 5.504, 13.546], [3.73, 6.478, 6.652], [7.495, 7.1, 5.626], [2.737, 4.713, 10.248], [7.357, 3.101, 6.266], [0.14, 0.163, 18.039], [2.426, 2.012, 19.664], [7.504, 7.154, 23.212], [1.361, 3.66, 19.506], [9.861, 9.967, 13.832], [8.652, 1.904, 23.64], [4.036, 4.569, 15.526], [8.978, 3.655, 21.827], [4.627, 1.631, 15.881], [10.46, 8.977, 20.032], [3.401, 5.4, 23.637], [1.004, 3.651, 21.634], [0.965, 8.903, 23.592], [1.472, 0.286, 19.554], [3.746, 5.541, 17.367], [8.653, 8.902, 23.64], [6.145, 3.776, 19.437], [6.252, 3.656, 21.627], [5.981, 7.172, 19.5], [0.501, 3.442, 15.837], [9.081, 9.133, 18.416], [7.504, 3.654, 23.213], [3.407, 8.907, 23.636], [6.211, 8.905, 23.581], [4.843, 8.906, 22.107], [6.985, 6.911, 15.607], [10.095, 8.904, 22.118], [3.406, 1.904, 23.636], [2.676, 6.839, 16.206], [3.723, 3.654, 21.819], [5.071, 7.014, 17.69], [1.94, 0.028, 15.911], [8.049, 0.487, 18.961], [3.728, 7.155, 21.827], [7.353, 5.692, 19.114], [4.843, 1.906, 22.106], [7.507, 0.153, 23.213], [0.962, 1.906, 23.595], [10.095, 1.905, 22.119], [2.257, 3.653, 23.217], [6.164, 10.446, 19.45], [10.405, 1.915, 19.963], [8.976, 7.157, 21.822], [6.207, 5.405, 23.584], [2.257, 7.154, 23.217], [6.254, 7.153, 21.625], [1.006, 7.157, 21.633], [5.089, 3.909, 17.74], [3.727, 0.157, 21.82], [2.854, 3.198, 12.912], [5.836, 2.011, 13.368], [2.261, 0.154, 23.218], [1.979, 8.09, 18.59], [10.356, 0.023, 15.604], [10.42, 5.422, 19.95], [9.776, 7.197, 18.216], [5.48, 1.851, 19.83], [0.959, 5.408, 23.585], [2.988, 10.426, 18.14], [8.649, 5.407, 23.636], [4.84, 5.404, 22.109], [1.674, 7.118, 14.232], [6.211, 1.907, 23.58], [4.942, 8.917, 20.022], [2.072, 2.852, 16.917], [9.069, 5.318, 18.208], [6.084, 9.684, 17.519], [8.98, 0.154, 21.827], [1.005, 0.153, 21.637], [6.254, 0.153, 21.627], [9.257, 1.902, 18.27], [10.091, 5.407, 22.112], [2.153, 8.657, 13.06], [4.984, 5.395, 20.019], [5.364, 3.362, 15.944], [7.452, 8.57, 19.446], [3.003, 1.28, 16.815], [9.55, 1.889, 16.296], [3.483, 0.388, 13.337], [7.923, 3.349, 18.588], [9.061, 5.196, 16.134], [8.858, 9.504, 16.512], [0.691, 7.201, 19.615], [1.966, 1.673, 13.166], [8.99, 0.342, 11.576], [2.396, 8.741, 16.844], [3.053, 4.573, 13.982], [5.955, 8.579, 16.064], [6.247, 4.264, 12.258], [5.072, 0.684, 14.269], [0.868, 8.415, 15.676], [10.445, 3.749, 17.961], [6.185, 9.777, 14.696], [3.58, 6.311, 13.317]]}, "structure_after_r2SCAN": {"cell_angstrom": [10.5, 10.5, 29.0], "elements": "O O O O Si O Si O O O O O Si O O Si Si Si O Si Si O O O Si O Si O O Si O O O Si O O O O O Si Si O O Si O O O O O Si Si O O O O O O Si Si O Si O O O Si Si O O Si O O Si O O Hf Hf O O O O O O O O O Hf Hf O Hf O Hf Hf Hf Hf O O Hf O Hf O O O O O O O O Hf Hf O Hf Hf Hf O O O Hf O O O O O O Hf O Hf O O O O O O Hf Hf O O O Hf O O O O Hf Hf O O Ga O Ga O O O O O Ga Ga O Nb Ga Nb O Ga O O O O", "tags": "1011000011011110101110010000111011011111000100010111010000001110010100101121121211222112121112222122121112122222112222212112111112122121111222121111111111111111111111", "positions_angstrom": [[3.508, 10.061, 10.543], [8.443, 6.073, 7.901], [4.689, 6.657, 10.57], [4.641, 8.815, 15.525], [9.724, 2.888, 8.382], [2.887, 0.908, 8.087], [4.263, 3.494, 7.055], [10.034, 6.24, 5.891], [1.211, 9.747, 9.685], [1.283, 1.934, 14.28], [4.219, 4.968, 6.388], [10.131, 6.56, 10.152], [3.52, 3.178, 10.215], [7.133, 10.32, 9.881], [10.542, 8.547, 11.484], [7.697, 0.242, 5.912], [8.227, 5.446, 14.878], [8.454, 5.959, 6.268], [7.371, 2.005, 11.359], [0.699, 7.1, 11.223], [4.977, 7.1, 12.086], [3.634, 6.554, 8.25], [2.22, 6.694, 6.085], [7.354, 4.14, 15.185], [1.938, 1.7, 7.0], [7.77, 4.581, 5.678], [6.352, 8.117, 6.172], [4.83, 7.526, 6.027], [7.952, 5.415, 10.512], [6.104, 2.773, 11.939], [6.536, 6.826, 12.386], [3.028, 2.708, 6.299], [8.92, 8.741, 9.052], [9.09, 5.642, 9.355], [8.655, 2.882, 7.195], [9.11, 1.846, 9.461], [2.974, 5.106, 18.381], [4.862, 8.695, 12.258], [2.422, 1.929, 10.348], [8.192, 0.956, 10.461], [7.491, 9.409, 8.555], [9.236, 10.458, 5.469], [0.541, 7.594, 7.986], [2.418, 0.39, 9.626], [6.641, 9.567, 5.44], [3.904, 3.24, 8.647], [10.012, 4.357, 9.017], [4.931, 2.65, 10.857], [6.643, 8.289, 7.755], [3.315, 6.239, 9.812], [7.438, 5.521, 12.05], [1.839, 4.913, 14.572], [7.672, 0.173, 7.546], [1.348, 0.365, 11.97], [0.144, 10.117, 7.753], [0.609, 8.67, 5.585], [5.844, 3.1, 6.884], [0.024, 8.908, 8.834], [0.727, 7.261, 6.386], [7.322, 1.73, 5.36], [10.476, 10.026, 12.128], [0.841, 6.361, 12.634], [2.112, 7.146, 10.407], [1.306, 0.767, 5.828], [0.179, 10.134, 6.123], [3.499, 9.574, 12.104], [0.671, 2.4, 7.801], [8.536, 5.476, 13.256], [3.73, 6.478, 6.652], [7.495, 7.1, 5.626], [2.976, 4.728, 10.317], [7.357, 3.101, 6.266], [0.667, 0.08, 17.667], [2.994, 1.907, 19.255], [8.115, 7.08, 22.813], [1.95, 3.562, 19.051], [10.145, 9.92, 13.685], [9.263, 1.83, 23.241], [4.487, 4.466, 15.101], [9.589, 3.582, 21.428], [5.09, 1.503, 15.724], [11.032, 8.9, 19.656], [4.013, 5.327, 23.238], [1.616, 3.578, 21.235], [1.576, 8.83, 23.194], [2.014, 0.174, 19.178], [4.298, 5.464, 16.952], [9.264, 8.828, 23.241], [6.635, 3.71, 18.989], [6.864, 3.582, 21.228], [6.49, 7.101, 19.091], [0.937, 3.4, 15.547], [9.618, 9.038, 18.067], [8.116, 3.58, 22.814], [4.019, 8.834, 23.237], [6.823, 8.832, 23.182], [5.455, 8.832, 21.708], [7.562, 6.907, 15.332], [10.707, 8.831, 21.719], [4.018, 1.831, 23.237], [3.172, 6.81, 15.891], [4.335, 3.58, 21.42], [5.589, 6.974, 17.277], [2.482, 0.006, 15.622], [8.594, 0.399, 18.653], [4.339, 7.081, 21.428], [7.854, 5.633, 18.676], [5.454, 1.832, 21.707], [8.118, 0.079, 22.814], [1.574, 1.832, 23.196], [10.706, 1.831, 21.72], [2.868, 3.579, 22.818], [6.692, 10.397, 19.058], [10.992, 1.83, 19.582], [9.588, 7.084, 21.423], [6.818, 5.331, 23.185], [2.868, 7.08, 22.818], [6.865, 7.079, 21.226], [1.617, 7.083, 21.234], [5.595, 3.826, 17.297], [4.338, 0.083, 21.421], [3.086, 3.27, 12.443], [5.869, 2.239, 13.475], [2.873, 0.08, 22.819], [2.564, 8.087, 18.284], [10.869, -0.016, 15.363], [10.991, 5.352, 19.566], [10.352, 7.12, 17.847], [6.008, 1.789, 19.45], [1.571, 5.335, 23.186], [3.566, 10.341, 17.816], [9.261, 5.333, 23.237], [5.452, 5.33, 21.71], [2.015, 7.068, 14.061], [6.822, 1.833, 23.181], [5.496, 8.854, 19.634], [2.504, 2.818, 16.707], [9.598, 5.262, 17.867], [6.591, 9.716, 17.125], [9.591, 0.08, 21.428], [1.617, 0.079, 21.238], [6.866, 0.08, 21.228], [9.759, 1.833, 17.968], [10.702, 5.334, 21.713], [2.445, 8.627, 12.902], [5.518, 5.329, 19.619], [5.824, 3.229, 15.38], [7.967, 8.474, 19.007], [3.476, 1.278, 16.596], [10.018, 1.824, 15.998], [3.807, 0.421, 13.044], [8.449, 3.282, 18.264], [9.609, 5.146, 15.78], [9.305, 9.448, 16.206], [1.286, 7.111, 19.215], [2.283, 1.688, 12.758], [9.233, 0.226, 11.417], [2.978, 8.732, 16.528], [3.43, 4.553, 13.616], [6.535, 8.59, 15.69], [6.36, 4.334, 12.216], [5.347, 0.575, 14.092], [1.336, 8.41, 15.503], [10.922, 3.686, 17.627], [6.653, 9.8, 14.301], [3.874, 6.326, 13.089]]}, "run_times": ["melt and quench of 2 cells with the learned potential PET-MAD, 64 runs (166 atoms): 2,062 to 4,913 s each on 4 vCPUs (AMD EPYC, Intel Xeon).", "r²SCAN relaxation, 128 runs (166 atoms): 105 to 1,262 s each on 16 vCPUs (AMD EPYC, Intel Xeon).", "HSE06 single point, 4 runs (166 atoms): 441 to 734 s each on 16 vCPUs (AMD EPYC)."]}